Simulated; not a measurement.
{"formula": "Na3TiCl6", "space_group": "P2_1/c", "property": "infrared spectrum", "method": {"name": "r²SCAN+U (U = 1.4 eV on Ti), from the harmonic vibrations at Γ and the Born charges, with those charges from Berry phases, and with the electronic permittivity in HSE06", "program": "dft", "known_error": "In our tests of r²SCAN on 200 measured infrared and Raman lines of 41 crystals, half of the frequencies were within 1.6% and nine in ten within 7%, soft ones worst, but no intensity was compared with a measurement; none of those tests was on a magnet."}, "notes": ["In our tests HSE06's electronic permittivity was 5% below the measured one in MnO, and 7 to 25% below PBEsol+U's in four oxides.", "By symmetry, the optical modes are 12Ag + 12Bg, seen in Raman spectra alone; and 17Au + 16Bu, seen in infrared spectra alone.", "Only a few kinds of bond are examined in naming a mode's motion, so it may also stretch others.", "The lines are at their harmonic, transverse frequencies. Stability away from Γ wasn't calculated. Intensities are areas, averaged over directions and for a mole of the formula as it's written. A relative one has the largest as 100, and is null where symmetry forbids the line. Brackets give the direction of the field that is absorbed. Only the main shares of the kinetic energy are given.", "The remaining notes are on the crystal's structure and ground state.", "In our tests on five chlorides and bromides, the gap in r²SCAN with a U was up to 1.5 eV too narrow.", "r²SCAN+U can choose the wrong magnetic order, or give one to a crystal that really has none.", "A U can give moments to a compound with one d electron that really has none, as it does the metal SrVO₃, and VO₂, whose ions really pair."], "caution": "Some of these results are doubtful; see the notes after them.", "values": {"infrared_active_lines": 33, "strongest_line_cm-1": 293, "its_intensity_km_per_mol": 396, "total_intensity_km_per_mol": 1956, "highest_polar_longitudinal_frequency_cm-1": 354, "lines": [{"frequency_cm-1": 42, "symmetry": "Au (∥ b)", "relative_intensity": 0, "raman_active": false, "kinetic_energy": "Cl 68%, Na 19%", "motion": "shifts TiCl₆ groups"}, {"frequency_cm-1": 46, "symmetry": "Bu (⊥ b)", "relative_intensity": 14, "raman_active": false, "kinetic_energy": "Cl 67%, Na 21%", "motion": "shifts TiCl₆ groups"}, {"frequency_cm-1": 52, "symmetry": "Ag", "relative_intensity": null, "raman_active": true, "kinetic_energy": "Cl 77%, Na 23%", "motion": "turns TiCl₆ groups"}, {"frequency_cm-1": 56, "symmetry": "Bg", "relative_intensity": null, "raman_active": true, "kinetic_energy": "Cl 81%, Na 19%", "motion": "turns TiCl₆ groups"}, {"frequency_cm-1": 65, "symmetry": "Ag", "relative_intensity": null, "raman_active": true, "kinetic_energy": "Cl 66%, Na 34%", "motion": "turns TiCl₆ groups"}, {"frequency_cm-1": 76, "symmetry": "Bg", "relative_intensity": null, "raman_active": true, "kinetic_energy": "Na 69%, Cl 31%"}, {"frequency_cm-1": 78, "symmetry": "Au (∥ b)", "relative_intensity": 0, "raman_active": false, "kinetic_energy": "Cl 46%, Na 44%"}, {"frequency_cm-1": 86, "symmetry": "Au (∥ b)", "relative_intensity": 0, "raman_active": false, "kinetic_energy": "Na 49%, Cl 37%"}, {"frequency_cm-1": 88, "symmetry": "Bg", "relative_intensity": null, "raman_active": true, "kinetic_energy": "Cl 80%, Na 20%", "motion": "turns TiCl₆ groups"}, {"frequency_cm-1": 88, "symmetry": "Bu (⊥ b)", "relative_intensity": 14, "raman_active": false, "kinetic_energy": "Na 52%, Cl 38%"}, {"frequency_cm-1": 90, "symmetry": "Ag", "relative_intensity": null, "raman_active": true, "kinetic_energy": "Na 62%, Cl 38%"}, {"frequency_cm-1": 92, "symmetry": "Au (∥ b)", "relative_intensity": 5, "raman_active": false, "kinetic_energy": "Cl 79%, Na 15%", "motion": "bends TiCl₆ groups"}, {"frequency_cm-1": 93, "symmetry": "Ag", "relative_intensity": null, "raman_active": true, "kinetic_energy": "Cl 51%, Na 49%"}, {"frequency_cm-1": 94, "symmetry": "Bu (⊥ b)", "relative_intensity": 0, "raman_active": false, "kinetic_energy": "Cl 52%, Na 45%"}, {"frequency_cm-1": 95, "symmetry": "Bg", "relative_intensity": null, "raman_active": true, "kinetic_energy": "Cl 76%, Na 24%", "motion": "turns TiCl₆ groups"}, {"frequency_cm-1": 99, "symmetry": "Au (∥ b)", "relative_intensity": 3, "raman_active": false, "kinetic_energy": "Na 53%, Cl 45%"}, {"frequency_cm-1": 104, "symmetry": "Ag", "relative_intensity": null, "raman_active": true, "kinetic_energy": "Cl 89%", "motion": "turns TiCl₆ groups"}, {"frequency_cm-1": 105, "symmetry": "Bu (⊥ b)", "relative_intensity": 23, "raman_active": false, "kinetic_energy": "Na 51%, Cl 48%"}, {"frequency_cm-1": 112, "symmetry": "Au (∥ b)", "relative_intensity": 4, "raman_active": false, "kinetic_energy": "Cl 59%, Na 37%"}, {"frequency_cm-1": 118, "symmetry": "Bu (⊥ b)", "relative_intensity": 17, "raman_active": false, "kinetic_energy": "Cl 54%, Na 44%"}, {"frequency_cm-1": 121, "symmetry": "Au (∥ b)", "relative_intensity": 0, "raman_active": false, "kinetic_energy": "Cl 59%, Na 34%", "motion": "bends TiCl₆ groups"}, {"frequency_cm-1": 121, "symmetry": "Bg", "relative_intensity": null, "raman_active": true, "kinetic_energy": "Cl 62%, Na 38%"}, {"frequency_cm-1": 126, "symmetry": "Bu (⊥ b)", "relative_intensity": 13, "raman_active": false, "kinetic_energy": "Na 54%, Cl 35%"}, {"frequency_cm-1": 135, "symmetry": "Au (∥ b)", "relative_intensity": 5, "raman_active": false, "kinetic_energy": "Na 54%, Cl 34%"}, {"frequency_cm-1": 137, "symmetry": "Bg", "relative_intensity": null, "raman_active": true, "kinetic_energy": "Na 51%, Cl 49%"}, {"frequency_cm-1": 137, "symmetry": "Ag", "relative_intensity": null, "raman_active": true, "kinetic_energy": "Cl 55%, Na 45%"}, {"frequency_cm-1": 138, "symmetry": "Bu (⊥ b)", "relative_intensity": 13, "raman_active": false, "kinetic_energy": "Cl 52%, Na 42%"}, {"frequency_cm-1": 145, "symmetry": "Au (∥ b)", "relative_intensity": 2, "raman_active": false, "kinetic_energy": "Cl 47%, Na 45%"}, {"frequency_cm-1": 153, "symmetry": "Bu (⊥ b)", "relative_intensity": 8, "raman_active": false, "kinetic_energy": "Cl 51%, Na 38%", "motion": "bends TiCl₆ groups"}, {"frequency_cm-1": 156, "symmetry": "Ag", "relative_intensity": null, "raman_active": true, "kinetic_energy": "Cl 68%, Na 32%"}, {"frequency_cm-1": 158, "symmetry": "Bg", "relative_intensity": null, "raman_active": true, "kinetic_energy": "Cl 79%, Na 21%", "motion": "bends TiCl₆ groups"}, {"frequency_cm-1": 162, "symmetry": "Au (∥ b)", "relative_intensity": 0, "raman_active": false, "kinetic_energy": "Na 52%, Cl 46%"}, {"frequency_cm-1": 163, "symmetry": "Ag", "relative_intensity": null, "raman_active": true, "kinetic_energy": "Cl 93%", "motion": "bends TiCl₆ groups"}, {"frequency_cm-1": 172, "symmetry": "Bg", "relative_intensity": null, "raman_active": true, "kinetic_energy": "Cl 95%", "motion": "bends TiCl₆ groups"}, {"frequency_cm-1": 172, "symmetry": "Bu (⊥ b)", "relative_intensity": 13, "raman_active": false, "kinetic_energy": "Cl 47%, Na 44%"}, {"frequency_cm-1": 173, "symmetry": "Ag", "relative_intensity": null, "raman_active": true, "kinetic_energy": "Cl 96%", "motion": "bends TiCl₆ groups"}, {"frequency_cm-1": 175, "symmetry": "Au (∥ b)", "relative_intensity": 39, "raman_active": false, "kinetic_energy": "Cl 56%, Na 38%"}, {"frequency_cm-1": 178, "symmetry": "Bu (⊥ b)", "relative_intensity": 0, "raman_active": false, "kinetic_energy": "Cl 67%, Na 31%", "motion": "bends TiCl₆ groups"}, {"frequency_cm-1": 184, "symmetry": "Ag", "relative_intensity": null, "raman_active": true, "kinetic_energy": "Cl 68%, Na 32%"}, {"frequency_cm-1": 188, "symmetry": "Bu (⊥ b)", "relative_intensity": 17, "raman_active": false, "kinetic_energy": "Cl 60%, Na 32%", "motion": "bends TiCl₆ groups"}, {"frequency_cm-1": 189, "symmetry": "Au (∥ b)", "relative_intensity": 6, "raman_active": false, "kinetic_energy": "Cl 54%, Na 36%", "motion": "bends TiCl₆ groups"}, {"frequency_cm-1": 191, "symmetry": "Bg", "relative_intensity": null, "raman_active": true, "kinetic_energy": "Cl 61%, Na 39%", "motion": "bends TiCl₆ groups"}, {"frequency_cm-1": 203, "symmetry": "Au (∥ b)", "relative_intensity": 0, "raman_active": false, "kinetic_energy": "Cl 51%, Na 45%"}, {"frequency_cm-1": 204, "symmetry": "Bu (⊥ b)", "relative_intensity": 8, "raman_active": false, "kinetic_energy": "Na 50%, Cl 43%"}, {"frequency_cm-1": 217, "symmetry": "Bg", "relative_intensity": null, "raman_active": true, "kinetic_energy": "Cl 94%", "motion": "stretches Ti–Cl antisymmetrically"}, {"frequency_cm-1": 222, "symmetry": "Bu (⊥ b)", "relative_intensity": 0, "raman_active": false, "kinetic_energy": "Na 49%, Cl 41%"}, {"frequency_cm-1": 222, "symmetry": "Ag", "relative_intensity": null, "raman_active": true, "kinetic_energy": "Cl 99%", "motion": "stretches Ti–Cl antisymmetrically"}, {"frequency_cm-1": 223, "symmetry": "Au (∥ b)", "relative_intensity": 3, "raman_active": false, "kinetic_energy": "Na 51%, Cl 42%"}, {"frequency_cm-1": 240, "symmetry": "Bg", "relative_intensity": null, "raman_active": true, "kinetic_energy": "Cl 93%", "motion": "stretches Ti–Cl antisymmetrically"}, {"frequency_cm-1": 281, "symmetry": "Bu (⊥ b)", "relative_intensity": 81, "raman_active": false, "kinetic_energy": "Ti 60%, Cl 40%", "motion": "stretches Ti–Cl antisymmetrically"}, {"frequency_cm-1": 285, "symmetry": "Bg", "relative_intensity": null, "raman_active": true, "kinetic_energy": "Cl 99%", "motion": "stretches Ti–Cl symmetrically"}, {"frequency_cm-1": 286, "symmetry": "Ag", "relative_intensity": null, "raman_active": true, "kinetic_energy": "Cl 100%", "motion": "stretches Ti–Cl symmetrically"}, {"frequency_cm-1": 293, "symmetry": "Au (∥ b)", "relative_intensity": 100, "raman_active": false, "kinetic_energy": "Ti 60%, Cl 39%", "motion": "stretches Ti–Cl antisymmetrically"}, {"frequency_cm-1": 294, "symmetry": "Bu (⊥ b)", "relative_intensity": 81, "raman_active": false, "kinetic_energy": "Ti 58%, Cl 41%", "motion": "stretches Ti–Cl antisymmetrically"}, {"frequency_cm-1": 308, "symmetry": "Au (∥ b)", "relative_intensity": 0, "raman_active": false, "kinetic_energy": "Ti 59%, Cl 37%", "motion": "stretches Ti–Cl antisymmetrically"}, {"frequency_cm-1": 313, "symmetry": "Bu (⊥ b)", "relative_intensity": 20, "raman_active": false, "kinetic_energy": "Ti 61%, Cl 35%", "motion": "stretches Ti–Cl antisymmetrically"}, {"frequency_cm-1": 318, "symmetry": "Au (∥ b)", "relative_intensity": 0, "raman_active": false, "kinetic_energy": "Ti 62%, Cl 37%", "motion": "stretches Ti–Cl antisymmetrically"}]}, "structure": {"cell": {"a": 6.637, "b": 7.084, "c": 11.769, "beta": 123.78}, "sites": [["Na", "2a", 0, 0, 0], ["Na", "4e", 0.2099, 0.0857, 0.7445], ["Ti", "2d", 0.5, 0, 0.5], ["Cl", "4e", 0.1343, 0.1775, 0.4356], ["Cl", "4e", 0.2665, 0.7074, 0.4295], ["Cl", "4e", 0.4057, 0.0509, 0.2696]], "relaxed_in": "r²SCAN+U (U = 1.4 eV on Ti)", "starting_structure": "a calculated one from the Materials Project"}, "ground_state": {"method": "r²SCAN+U", "program": "dft", "energy_above_hull_meV_per_atom": 2, "magnetic_order": "ferromagnetic", "kind_of_order_is_decided_in_this_method": false}, "notes_on_the_results": {"notes": ["The second strongest line, at 281 cm⁻¹, is 81% as strong as the strongest, so a small error could make them change places.", "The Born charges, as means over directions and each element's atoms, are 1.19 for Na, 3.22 for Ti and −1.13 for Cl. A line's dipole needn't follow from the mean Born charges, since their principal values run from −1.99 to −0.68 for Cl.", "The remaining notes are on the crystal's structure and ground state.", "The magnetic order is undecided, since the lowest states are too close to rank with confidence.", "The gap depends on the order: in r²SCAN+U and on the same k-points, another state, with opposed spins and no net moment, has a gap that is 0.12 eV wider."]}, "run_times": {"this_property": ["r²SCAN+U finite-difference Γ-point phonons with their ground state (20 atoms, 36 k-points, spin-polarised): 42 min on 16 vCPUs (AMD EPYC).", "r²SCAN+U single point with Berry-phase polarisation, 31 runs (20 atoms, 60 k-points, spin-polarised): 15 to 64 s each on 16 vCPUs (AMD EPYC), summing to 25 min.", "HSE06 single point (20 atoms, 12 k-points, spin-polarised): 7.6 min on 16 vCPUs (AMD EPYC).", "HSE06 DFPT permittivity and Born charges with their ground state (20 atoms, 12 k-points, further k-points of its own for the field's response, spin-polarised): 4.9 min on 32 vCPUs (AMD EPYC).", "Together these used 23 vCPU-hours."]}}